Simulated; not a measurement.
{"formula": "ZnIn2S4", "space_group": "I-42m", "property": "effective masses", "method": {"name": "r²SCAN without spin–orbit coupling or phonons, as the bare bands' conductivity masses, averaged over each edge's carriers at 300 K", "program": "The DFT code and BoltzTraP2 26.3.1", "known_error": "In our tests against HSE06 with spin–orbit coupling, r²SCAN's mean masses were 8% off for the electrons of 12 semiconductors and 13% off for the holes of nine, which were mostly too light."}, "notes": ["A carrier's mass is the harmonic mean over directions.", "The distance to the next band is the least at one k-point, among the states within 0.1 eV of the edge.", "Spin–orbit coupling on its heavy atoms can change the masses markedly.", "Spin–orbit coupling splits a degenerate valence top, and can make the holes' density-of-states mass lighter.", "The remaining notes are on the crystal's structure and ground state.", "The gap in r²SCAN is typically 20 to 30% too narrow, by our tests."], "caution": "The crystal's structure or ground state is in some doubt; see the notes after the results.", "values": {"electron_mass_mₑ": 0.22, "electron_masses_by_direction_mₑ": {"in the ab plane": 0.21, "along c": 0.24}, "electron_density_of_states_mass_mₑ": 0.22, "effective_density_of_conduction_states_at_300_K_per_cm3": 2.5e+18, "conduction_bottom_at": "Γ", "distance_to_the_next_conduction_band_eV": 1.65, "hole_mass_mₑ": 1.0, "hole_masses_by_direction_mₑ": {"in the ab plane": 1.0, "along c": 1.1}, "hole_density_of_states_mass_mₑ": 2.1, "effective_density_of_valence_states_at_300_K_per_cm3": 7.8e+19, "valence_top_at": "Γ", "distance_to_the_next_valence_band_eV": 0.0}, "structure": {"cell": {"a": 5.593, "c": 10.892}, "sites": [["Zn", "2a", 0, 0, 0], ["In", "4d", 0, 0.5, 0.25], ["S", "8i", 0.2479, 0.2479, 0.3873]], "relaxed_in": "r²SCAN", "starting_structure": "a calculated one from the Open Quantum Materials Database"}, "ground_state": {"method": "r²SCAN", "program": "dft", "energy_above_hull_meV_per_atom": 11, "magnetic_order": "none"}, "notes_on_the_results": {"notes": ["Two bands meet at the valence top, to within 5 meV.", "The remaining notes are on the crystal's structure and ground state.", "Another structure of this formula, one from the Materials Project in space group Fd-3m, lies 11 meV per atom below the crystal."]}, "run_times": {"this_property": ["r²SCAN single point with band energies, 3 runs (7 atoms, 75 k-points): from 12 s (bands at 38 k-points) to 28 s (bands at 169 k-points) on 4 vCPUs (Intel Xeon), summing to 61 s.", "r²SCAN single point with band energies, 3 runs (7 atoms, 75 k-points): from 11 s (bands at 250 k-points) to 16 s (bands at 320 k-points) on 16 vCPUs (Intel Xeon), summing to 42 s.", "BoltzTraP2, band interpolation and Boltzmann transport (7 atoms, 4 bands, 601 irreducible k-points): 19 s on 4 vCPUs (AMD EPYC).", "Together these used 17 vCPU-minutes."]}}